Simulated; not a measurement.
{"formula": "Tm4O4(BO3)Cl", "space_group": "P2_1/c", "property": "point defect", "of": {"defect": "O on Cl's site"}, "method": {"name": "r²SCAN supercell at one k-point, searched from several starting structures in PBEsol, corrected for its size, and set against HSE06's band edges", "program": "VASP 6.6.1, with our DFT code for the band edges and the permittivity, and pydefect 0.10.1 for the correction"}, "notes": ["Charges from +3 to −1 were calculated, in a supercell of 104 atoms whose images lie 11.5 Å apart. There, at one mean-value k-point, away from Γ, VASP relaxed 16 defect structures with PBEsol, and then, with r²SCAN, the best at each charge that the defect held. A relaxation stops, often at its first step in the second functional, once it is predicted to gain under 4 meV more in the first or 8 meV in the second, and that gain is counted. One that runs out of steps may have up to 50 meV left. The size correction (after Kumagai and Oba) uses a static permittivity of 9.2 to 12.7 by axis.", "Aligned by the mean electrostatic potential, HSE06's valence-band top lies 0.73 eV below r²SCAN's, and its conduction-band bottom 0.27 eV above r²SCAN's, whose gap is 5.53 eV with the supercell's settings. The 4f electrons of Tm are held in the core, so any band edge, level or trapping that they would bring is left out. Unless it is said below, a deep level stays put while those edges move, so its depth changes by that edge's shift.", "The remaining notes are on the crystal's structure and ground state.", "Tm is calculated as trivalent, with its 4f electrons held in the core, so their moment and levels are left out. Its PAW file is pslibrary's, regenerated with an added f projector that was set by agreement with VASP.", "Tm's empty 4f level may really lie below the conduction band, and narrow the gap.", "The gap in r²SCAN is usually too narrow, unless a real 4f level lies inside it."], "caution": "Some of these results are doubtful; see the notes after them.", "structure": {"cell": {"a": 8.403, "b": 7.875, "c": 11.953, "beta": 118.92}, "sites": [["Tm", "4e", 0.0677, 0.1403, 0.4184], ["Tm", "4e", 0.0722, 0.6169, 0.4067], ["Tm", "4e", 0.295, 0.1239, 0.7768], ["Tm", "4e", 0.3178, 0.6147, 0.7778], ["B", "4e", 0.3701, 0.1317, 0.0859], ["O", "4e", 0.04, 0.1226, 0.5971], ["O", "4e", 0.0765, 0.6205, 0.5928], ["O", "4e", 0.1809, 0.1176, 0.2825], ["O", "4e", 0.1874, 0.6374, 0.2716], ["O", "4e", 0.2705, 0.1091, 0.9559], ["O", "4e", 0.3869, 0.2072, 0.6334], ["O", "4e", 0.4415, 0.5022, 0.6674], ["Cl", "4e", 0.3802, 0.6552, 0.0293]], "relaxed_in": "r²SCAN", "starting_structure": "a calculated one from the Materials Project"}, "values": {"host_band_gap_eV": 6.53, "stable_charges": [2, 1, 0, -1], "transition_levels": [{"charges": "+2/+1", "above_valence_band_eV": 0.52, "below_conduction_band_eV": 6.02}, {"charges": "+1/0", "above_valence_band_eV": 1.74, "below_conduction_band_eV": 4.79}, {"charges": "0/-1", "above_valence_band_eV": 1.76, "below_conduction_band_eV": 4.77}], "formation_energy_with_fermi_level_at_valence_band_top_eV": {"+2": -0.21, "+1": 0.3, "0": 2.05, "-1": 3.81}, "formation_energy_with_fermi_level_in_mid_gap_eV": 0.54, "growth_for_these_energies": {"favours_the_defect": "most", "chemical_potentials_from_elements_at_0_K_eV": {"O": -1.36, "Cl": -1.2}, "in_equilibrium_with": ["Cl₂ gas at 1000 K and 1 bar", "solid Tm₂O₃ from the Materials Project", "solid TmOCl from the Materials Project"]}, "opposite_growth": {"chemical_potentials_from_elements_at_0_K_eV": {"O": -4.69, "Cl": -2.86}, "in_equilibrium_with": ["solid Tm₂O₃ from the Materials Project", "solid TmBO₃ (structure by analogy)", "solid TmOCl from the Materials Project", "solid B₆O from the Materials Project"], "adds_to_formation_energy_eV": 1.66}, "unpaired_electrons": {"+2": 1, "+1": 0, "0": 1, "-1": 0}, "capture_of_a_carrier": {"charge_before": 0, "captures": "electron", "zero_phonon_line_eV": 4.77, "relaxation_energy_eV": 1.69, "mean_phonon_energy_meV": 50, "huang_rhys_factor": 34.0, "classical_barrier_to_nonradiative_capture_eV": 1.4, "emission_peak_if_radiative_eV": 3.08, "emission_width_at_300_K_eV": 0.79}}, "ground_state": {"method": "r²SCAN", "program": "our DFT code", "energy_above_hull_meV_per_atom": 2, "magnetic_order_without_4f_moments": "none"}, "notes_on_the_results": {"notes": ["At a charge of −1, it has 3 Tm at 2.14 to 2.23 Å and 5 O at 2.61 to 3.57 Å, where Cl had 5 Tm at 2.81 to 3.27 Å and 9 O at 3.07 to 3.42 Å (of which 2 Tm are now 3.98 to 4.18 Å away and 4 O are now 3.44 to 4.22 Å away), and lies 1.1 Å off the site. At a charge of 0, with one unpaired electron and 67% of the atoms' spin on one O, it has 4 O at 2.28 to 3.21 Å and 3 Tm at 2.34 to 2.38 Å, where Cl had 5 Tm at 2.81 to 3.27 Å and 9 O at 3.07 to 3.42 Å (of which 2 Tm are now 4.02 to 4.20 Å away and 5 O are now 3.34 to 4.27 Å away), and lies 1.1 Å off the site. At a charge of +1, it has 6 O at 1.52 to 3.44 Å and 2 Tm at 2.20 to 2.23 Å, where Cl had 5 Tm at 2.81 to 3.27 Å and 9 O at 3.07 to 3.42 Å (of which 3 Tm are now 3.70 to 4.77 Å away and 3 O are now 4.23 to 4.89 Å away), and lies 1.6 Å off the site. At a charge of +2, with one unpaired electron and 74% of the atoms' spin on two O, it has 6 O at 1.39 to 3.32 Å and 2 Tm at 2.31 Å, where Cl had 5 Tm at 2.81 to 3.27 Å and 9 O at 3.07 to 3.42 Å (of which 3 Tm are now 3.71 to 4.59 Å away and 3 O are now 4.13 to 4.72 Å away), and lies 1.4 Å off the site.", "The competing phases have Tm only as trivalent, so a real phase with another valence could raise the defect's least cost. These energies put the crystal 2 meV per atom above its competing phases of other formulas, which is within the functional's error, so it is taken as level with them, which narrows the chemical potentials' range or fixes them.", "At a charge of 0 the defect can capture an electron from the conduction-band bottom, which frees 4.77 eV. The atoms then move, by 5.2 amu^½ Å in mass-weighted distance, and give 1.69 eV to phonons, so the emission peaks at 3.08 eV. Of that relaxation, 0.34 eV is the correction for the cell's size, mostly for the ions' polarisation beyond it. The motion and its forces are only those within the cell. By the forces that set off that motion, the phonons' mean energy is 50 meV, and so the Huang–Rhys factor is 34. That makes the band 0.68 eV wide at half its height in the cold, and 0.79 eV at 300 K. The two states' parabolas cross 1.4 eV up, which is the classical barrier to capture without light. Any error in HSE06's gap passes into these energies. Stiff modes rule the phonons' mean energy, so the Huang–Rhys factor is a lower bound. The electron is taken from its band's edge, though by this method it first traps itself in this crystal, by perhaps 0.82 eV, which would lower the zero-phonon line by as much. In our tests in GaN, this method's emission peaks were 0.15 to 0.9 eV too low.", "Cl₂ and O₂ are taken as no richer than at 1000 K and 1 bar, and all else is at 0 K. With the Fermi level less than 0.11 eV above the valence-band top, or less than 2.72 eV below the conduction-band bottom, its energy is below zero, so it would form until it had pushed the Fermi level back.", "The level (+2/+1) lies inside r²SCAN's own valence band, and would leave the gap if it moved with that edge to HSE06's. By this method, the last hole at a charge of +2 is bound hardly more deeply, if at all, than one that traps itself in the perfect crystal, which gains 0.88 eV with its self-interaction avoided. So it may belong or pass to the host, and that charge may not be stable. The charge 0 is stable by only 0.01 eV, which is within this method's error, so it may not be stable at all. Only the nearest neighbours are listed, so longer bonds may be left out. HSE06 often makes so wide a gap too narrow, by a few tenths of an eV or, in the widest, by over 2 eV, so levels may lie further from one edge or both than is given, and one just inside the true gap may be missed. The edges' error also passes into the formation energies of charged states, and of those with a shallow or localised carrier."], "on_the_method": {"known_error": "This sort of defect wasn't checked systematically, but donors' levels deeper than 0.1 eV were 0.4 eV from measured ones on average, and anion vacancies' 0.6 eV; formation energies were 0.5 eV off for Schottky and Frenkel pairs, nearly all in halides, and a like calculation of neutral oxygen vacancies was 0.8 eV off."}}, "run_times": {"this_property": ["Our DFT code, r²SCAN single point (52 atoms, 18 k-points): 16 s on 16 vCPUs (AMD EPYC).", "Our DFT code, HSE06 single point with band energies (52 atoms, 12 k-points, bands at 1 k-point): 3.5 min on 32 vCPUs (AMD EPYC).", "Our DFT code, r²SCAN single point with band energies (52 atoms, 30 k-points, bands at 4 k-points): 17 s on 16 vCPUs (AMD EPYC).", "Our DFT code, r²SCAN DFPT Γ-point phonons, permittivity and Born charges with their ground state (52 atoms, 18 k-points, 32-point k-mesh for the field's response in a reduced basis): 62 min on 16 vCPUs (AMD EPYC).", "pydefect, finite-size charge corrections, 19 runs: 2 to 4 s each on 4 vCPUs, summing to 48 s.", "Its runs, timed or not, include those on the perfect crystal, and any on an element, but not those behind its hull of competing phases."]}}